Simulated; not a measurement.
{"series": "Crystals of M(C11H14F6NO3)2 (C11H14F6NO3 is CCOCCOCCN=C(C=C([O-])C(F)(F)F)C(F)(F)F)", "what_changes": "the metal M, or the crystal's form", "about": "These values are gathered from the members' own records, and the series may have further members that aren't given here. A pair of members is compared in the methods that have both. The methods disagree on it if two put it in opposite orders, each by more than any stated margin, and it's otherwise too close to tell if one is within that margin. Signs are counted likewise. A percentage is null where the mean size is within the margin. Agreement between methods doesn't show that they're right.", "quantities": [{"quantity": "the static energy of sublimation, in kJ/mol", "methods_and_checks": ["Plane-wave PAW DFT in VASP 6.6.1, at 520 eV, without spin–orbit coupling. rev-vdW-DF2 relaxed the crystal, with its cell and in its starting symmetry unless a mode at Γ proved clearly unstable, and the free molecule. r²SCAN-D4, r²SCAN+rVV10 and, in all but the dearest crystals, PBE0-D4 are single points on those structures. The compound is taken to stay this crystal and to evaporate whole: melting, other crystal forms, the loss of a ligand and decomposition weren't calculated, so a value doesn't show that it can be sublimed. In a check against measurements, rev-vdW-DF2 met our marks for enthalpies and temperatures, but missed our mark for changes between like compounds. They're mostly halides, carbonyls, cyclopentadienyls and β-diketonates, with no amide or alkoxide. Some vibrations, single points and gases' shapes were redone after its first scores. On 69 measured crystals the enthalpy's mean error was 13% in rev-vdW-DF2, 13% in r²SCAN-D4, 19% in r²SCAN+rVV10 and 11% in PBE0-D4, with biases of +8%, +3%, +17% and +3%. Part of that is the measurements', as two of one compound differ by 13% on average, in the 39 that have several. In rev-vdW-DF2 the change between 92 like pairs was off by 14 kJ/mol (81% of its mean size), with the right sign in 40 of the 53 changes of 10 kJ/mol or more. On 29, the kelvins at which a measured pressure is reached were off by 8%, 12%, 8% and 12%, in that order of methods, and the pressures by a mean 1.0, 1.6, 1.0 and 1.7 powers of ten. For the 16 metal-organics, hypothetical packings included, log10 of the calculated pressure over the measured one averaged +1.2, +1.9, +0.1 and +2.4, and 9 M(acac)3's entropies of sublimation were 12 to 20% too high, which r²SCAN+rVV10's high enthalpies offset. Hypothetical packings were off by 24% in 25 enthalpies and 15% in 6 temperatures, in rev-vdW-DF2. The worst temperature, ZrBr4's, was off by -44%."], "members": [{"member": "Ca(C11H14F6NO3)2 in P2_1, hypothetical, packed as its analogue in COD 4327690", "rev-vdW-DF2": 138.3, "r²SCAN-D4": 126.8, "r²SCAN+rVV10": 159.9, "PBE0-D4": 109.2}, {"member": "Sr(C11H14F6NO3)2 in P2_1, hypothetical, packed as its analogue in COD 4327690", "rev-vdW-DF2": 166.1, "r²SCAN-D4": 153.9, "r²SCAN+rVV10": 189.8, "PBE0-D4": 134.3}, {"member": "Ba(C11H14F6NO3)2 in P2_1, COD 4327690", "rev-vdW-DF2": 187.3, "r²SCAN-D4": 173.0, "r²SCAN+rVV10": 209.7, "PBE0-D4": 153.7}], "agreement": {"margin": 2.0, "all methods": {"on_each_member's_sign": {"agree": 3, "disagree": 0}, "on_each_pair's_order": {"agree": 3, "disagree": 0}}, "r²SCAN-D4 against rev-vdW-DF2": {"on_each_member's_sign": {"agree": 3, "disagree": 0}, "on_each_pair's_order": {"agree": 3, "disagree": 0}, "mean_difference": -12.7, "mean_absolute_difference_as_percent_of_the_mean_size": 7.7, "mean_absolute_difference_in_changes_between_members_as_percent_of_their_mean_size": 5.7}, "r²SCAN+rVV10 against rev-vdW-DF2": {"on_each_member's_sign": {"agree": 3, "disagree": 0}, "on_each_pair's_order": {"agree": 3, "disagree": 0}, "mean_difference": 22.6, "mean_absolute_difference_as_percent_of_the_mean_size": 13.8, "mean_absolute_difference_in_changes_between_members_as_percent_of_their_mean_size": 4.3}, "PBE0-D4 against rev-vdW-DF2": {"on_each_member's_sign": {"agree": 3, "disagree": 0}, "on_each_pair's_order": {"agree": 3, "disagree": 0}, "mean_difference": -31.5, "mean_absolute_difference_as_percent_of_the_mean_size": 19.2, "mean_absolute_difference_in_changes_between_members_as_percent_of_their_mean_size": 9.2}}}]}